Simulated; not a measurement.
{"formula": "RbNiRhCl6", "space_group": "P312", "property": "magnetic ground state among collinear orders", "method": {"name": "r²SCAN+U+rVV10 (U = 2.4 eV on Ni)", "program": "dft", "known_error": "On oxides and halides with a U in our tests, it told rightly whether a magnet has a net moment or is an antiferromagnet in 158 of 184, missed measured ordered moments by 0.3 μB on average, and gave an order to 10 of 11 that really have none. Its competing phases and elements may have used any of our builds. Put on one zero, their energies agreed within 0.13 meV per atom in nine of ten, but about one magnetic run in fifty ended in another state."}, "notes": ["The moments are spins alone, and a site's is that within a sphere whose radius is about 0.4 of its atom's shortest bond.", "In our tests on five chlorides and bromides, the gap in r²SCAN with a U was up to 1.5 eV too narrow."], "caution": "Some of these results are doubtful; see the notes after them.", "structure": {"cell": {"a": 6.118, "c": 7.387}, "sites": [["Rb", "1a", 0, 0, 0], ["Ni", "1d", "1/3", "2/3", 0.5], ["Rh", "1f", "2/3", "1/3", 0.5], ["Cl", "6l", 0.3639, 0.0073, 0.3192]], "relaxed_in": "r²SCAN+U+rVV10 (U = 2.4 eV on Ni)", "starting_structure": "a calculated one from the Alexandria database"}, "values": {"magnetic_order": "ferromagnetic", "kind_of_order_is_decided_in_this_method": false, "net_moment_μB_per_formula_unit": 2.0, "magnetisation_T": 0.097, "site_moments_μB": {"Ni": 1.68, "Cl": 0.04}, "list_of_orders": [{"order": "spins opposed in none of the Ni–Ni pairs at 6.12 Å and all at 7.39 Å", "energy_meV_per_magnetic_atom": 0.0}, {"order": "parallel spins", "energy_meV_per_magnetic_atom": 0}, {"order": "spins opposed in 2/3 of the Ni–Ni pairs at 6.12 Å and all at 7.39 Å", "energy_meV_per_magnetic_atom": 0.1}, {"order": "spins opposed in 2/3 of the Ni–Ni pairs at 6.12 Å and none at 7.39 Å", "energy_meV_per_magnetic_atom": 0.1}]}, "ground_state": {"method": "r²SCAN+U+rVV10", "program": "dft", "energy_above_hull_meV_per_atom": 37}, "notes_on_the_results": {"notes": ["By their coarse meshes of k-points, the list's energies can be several meV off.", "The lowest orders that were compared lie within 1 meV per magnetic atom of each other, so in this method the crystal would order only below about 10 K, if at all, unless other pairs of spins couple more strongly.", "The magnetic order is undecided, since the lowest states are too close to rank with confidence. One of them has opposed spins and no net moment, and the values are for another.", "This is the lowest state found from five collinear starts. The list's distances and energies, per Ni, are from rougher runs with fewer k-points, on the structure relaxed from parallel spins. With the full k-points, and relaxed only where that promised a gain, the best other state lies within 0.1 meV per Ni of it. The list leaves out the state without moments, which lies at +2370."]}}